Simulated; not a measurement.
{"formula": "Cr2WF8", "space_group": "P-1", "property": "phonon spectrum", "method": {"name": "harmonic phonons by finite displacements in r²SCAN+U", "program": "The DFT code for the forces and phonopy 4.13 for the dynamical matrices, with our own scripts for the force constants, their interpolation and the sums", "known_error": "In our tests of r²SCAN on magnetic insulators, mostly with a U, the highest optical frequency at Γ, without any longitudinal shift, was typically 1% from the measured one and at worst 35% (17 crystals), and the entropy, which lacks the spins' part, up to 22% too low (4). Those tests had phonopy's usual interpolation, and not this one, which hasn't been tested against measurement. It's least sure for the softest sound waves, which it can make too stiff or too soft, and so for the displacements, above all in layers, chains or molecules."}, "notes": ["The force constants are from frozen waves at 8 distinct wavevectors, on a superlattice that is at least 8 Å across.", "The LO–TO splitting is from Born charges and ε∞ found by perturbation theory with PBEsol+U, on the crystal as relaxed in PBEsol+U, with a U of 2.8 eV on Cr and 6.2 eV on W, so the longitudinal modes and the highest frequency are less sure than the rest.", "The optical frequencies at Γ are without the shift of the longitudinal modes.", "On a superlattice under 10 Å across the displacements may be off by 5% or more, since it has few of the long waves on which they rest.", "The sums over the modes are given whether or not the crystal survives to each temperature, and leave out anharmonicity, thermal expansion and the spins' part.", "An instability between the calculated wavevectors could be missed, as could a weak one to a uniform strain.", "The Debye temperature is that of a Debye spectrum with the same mean frequency, and can lie far from the usual one, which rests on the sound waves.", "Wavevectors q are in the reciprocal axes of the conventional cell.", "The values leave out spin–orbit coupling.", "The remaining notes are on the crystal's structure and ground state.", "The gap in r²SCAN+U may be too narrow, but a U on Mo or W can also open a gap in a crystal that is really a metal.", "The magnetic orders were compared without spin–orbit coupling, which is strong on W, and can change which is lowest.", "r²SCAN+U can choose the wrong magnetic order, or give one to a crystal that really has none."], "caution": "The crystal's structure or ground state is in some doubt; see the notes after the results.", "structure": {"cell": {"a": 4.01, "b": 5.866, "c": 6.536, "alpha": 68.66, "beta": 87.91, "gamma": 88.51}, "sites": [["Cr", "2i", 0.2386, 0.3516, 0.3919], ["W", "1a", 0, 0, 0], ["F", "2i", 0.2319, 0.1049, 0.6984], ["F", "2i", 0.2438, 0.6898, 0.1423], ["F", "2i", 0.2618, 0.6368, 0.6028], ["F", "2i", 0.2535, 0.1806, 0.1366]], "relaxed_in": "r²SCAN+U (U = 1 eV on Cr and 3 eV on W)", "starting_structure": "a calculated one from the Alexandria database"}, "values": {"has_imaginary_modes": false, "highest_frequency_cm-1": 642, "optical_frequencies_at_gamma_cm-1": [68, 82, 89, 107, 126, 135, 146, 156, 179, 193, 201, 205, 209, 220, 235, 265, 272, 287, 298, 309, 315, 349, 456, 463, 479, 505, 506, 519, 542, 631], "highest_longitudinal_frequency_at_gamma_cm-1": 634, "frequencies_at_zone_boundary_cm-1": {"q = (0, 1/2, 1/2)": [20, 29, 54, 78, 85, 97, 106, 127, 143, 154, 174, 178, 186, 210, 212, 215, 238, 239, 266, 271, 289, 298, 307, 312, 360, 453, 460, 463, 506, 514, 566, 592, 622], "q = (1/2, 0, 0)": [40, 69, 75, 88, 101, 104, 135, 143, 151, 151, 157, 169, 178, 186, 220, 227, 247, 257, 274, 292, 304, 321, 324, 340, 347, 422, 467, 499, 510, 515, 522, 575, 629], "q = (0, 1/2, 0)": [47, 56, 72, 78, 96, 114, 120, 121, 127, 150, 152, 171, 196, 212, 214, 217, 234, 244, 247, 249, 272, 292, 322, 342, 344, 456, 463, 476, 497, 503, 558, 604, 635], "q = (0, 0, 1/2)": [49, 57, 68, 72, 97, 98, 114, 136, 138, 141, 143, 174, 190, 201, 209, 220, 225, 230, 251, 254, 274, 303, 321, 337, 347, 456, 463, 476, 509, 510, 551, 606, 641], "q = (1/2, 0, 1/2)": [58, 83, 91, 94, 116, 122, 135, 142, 145, 152, 160, 164, 171, 200, 211, 218, 231, 248, 272, 282, 296, 315, 336, 340, 365, 424, 438, 486, 507, 521, 551, 580, 632], "q = (1/2, 1/2, 0)": [62, 81, 87, 103, 121, 124, 127, 140, 156, 156, 163, 166, 168, 204, 217, 219, 232, 244, 274, 277, 297, 329, 330, 338, 355, 425, 438, 485, 510, 513, 568, 572, 627], "q = (1/2, 1/2, 1/2)": [72, 78, 79, 86, 94, 134, 137, 138, 144, 163, 168, 168, 184, 196, 206, 217, 243, 250, 275, 282, 321, 323, 330, 332, 342, 421, 451, 496, 505, 517, 569, 574, 615]}, "dispersion_cm-1": {"(ζ, 0, 0)": {"ζ = 0": [0, 0, 0, 68, 82, 89, 108, 126, 135, 146, 159, 180, 193, 205, 205, 209, 225, 235, 265, 274, 290, 301, 309, 315, 350, 463, 479, 504, 506, 519, 519, 602, 631], "ζ = 1/4*": [29, 50, 77, 87, 97, 110, 119, 137, 145, 172, 178, 186, 193, 196, 202, 226, 232, 248, 257, 265, 280, 301, 313, 327, 348, 442, 484, 498, 505, 518, 522, 590, 631], "ζ = 1/2": [40, 69, 75, 88, 101, 104, 135, 143, 151, 151, 157, 169, 178, 186, 220, 227, 247, 257, 274, 292, 304, 321, 324, 340, 347, 422, 467, 499, 510, 515, 522, 575, 629]}, "(0, ζ, 0)": {"ζ = 0": [0, 0, 0, 68, 89, 95, 112, 126, 135, 146, 162, 182, 199, 205, 209, 218, 227, 235, 265, 276, 287, 300, 309, 315, 358, 456, 463, 480, 506, 519, 540, 614, 631], "ζ = 1/4*": [30, 33, 66, 85, 87, 94, 107, 123, 136, 151, 156, 179, 199, 205, 210, 223, 226, 237, 258, 267, 277, 291, 316, 333, 351, 456, 463, 478, 504, 506, 551, 608, 634], "ζ = 1/2": [47, 56, 72, 78, 96, 114, 120, 121, 127, 150, 152, 171, 196, 212, 214, 217, 234, 244, 247, 249, 272, 292, 322, 342, 344, 456, 463, 476, 497, 503, 558, 604, 635]}, "(0, 0, ζ)": {"ζ = 0": [0, 0, 0, 68, 85, 89, 107, 126, 135, 146, 161, 180, 198, 204, 205, 209, 227, 235, 265, 275, 290, 303, 309, 315, 356, 456, 463, 491, 506, 519, 530, 626, 631], "ζ = 1/4*": [30, 33, 68, 77, 80, 97, 101, 128, 132, 147, 159, 177, 193, 199, 212, 214, 221, 236, 258, 269, 276, 302, 316, 327, 352, 456, 463, 484, 504, 516, 542, 614, 638], "ζ = 1/2": [49, 57, 68, 72, 97, 98, 114, 136, 138, 141, 143, 174, 190, 201, 209, 220, 225, 230, 251, 254, 274, 303, 321, 337, 347, 456, 463, 476, 509, 510, 551, 606, 641]}}, "density_of_states": {"bin_width_cm-1": 40, "percent_of_modes": [1, 7, 11, 12, 11, 11, 9, 7, 7, 0, 2, 5, 8, 2, 4, 4, 0]}, "mean_frequency_cm-1": 273, "mean_frequency_by_element_cm-1": {"Cr": 222, "W": 173, "F": 298}, "debye_temperature_of_the_mean_frequency_K": 523, "widest_gap_cm-1": 56, "branch_groups": [{"branches": 25, "range_cm-1": [0, 365], "kinetic_energy_percent": {"F": 67, "Cr": 22, "W": 11}}, {"branches": 8, "range_cm-1": [421, 642], "kinetic_energy_percent": {"F": 90}}], "zero_point_energy_meV_per_atom": 50.7, "vibrational_free_energy_meV_per_atom": {"50 K": 50, "100 K": 48, "200 K": 35, "298 K": 13, "600 K": -94, "1000 K": -292}, "vibrational_entropy_J_per_K_mol_atoms": {"50 K": 2.3, "100 K": 7.5, "200 K": 17.5, "298 K": 25.3, "600 K": 41.2, "1000 K": 53.5}, "isochoric_heat_capacity_J_per_K_mol_atoms": {"50 K": 4.5, "100 K": 10.8, "200 K": 18.0, "298 K": 21.0, "600 K": 23.8, "1000 K": 24.5}, "isochoric_specific_heat_at_298_K_J_per_g_K": 0.526, "mean_on_site_force_constant_N_per_m": {"Cr": 191, "W": 586, "F": 130}, "rms_displacement_along_one_axis_at_298_K_Å": {"Cr": 0.096, "W": 0.089, "F": 0.128}, "rms_displacement_along_one_axis_at_0_K_Å": {"Cr": 0.045, "W": 0.032, "F": 0.067}, "rms_displacement_by_axis_at_298_K_Å": {"Cr": {"a": 0.078, "b": 0.117, "c": 0.099}, "W": {"a": 0.089, "b": 0.098, "c": 0.088}, "F": {"a": 0.112, "b": 0.146, "c": 0.133}}}, "ground_state": {"method": "r²SCAN+U", "program": "dft", "energy_above_hull_meV_per_atom": 191, "magnetic_order": "antiferromagnetic"}, "notes_on_the_results": {"notes": ["For the interpolation, each force constant, apart from the dipoles' part, which is summed by Ewald's method, is shared among its pair's periodic images, with weights that fall as the seventh power of their distance, and the shares are then adjusted to meet Born and Huang's conditions of rotational invariance and zero stress. That leaves the modes at the superlattice's own wavevectors as they were calculated.", "The zone's boundary is listed only where a wave doubles the cell. The softest mode there has 38% of its kinetic energy on W, 33% on F and 29% on Cr.", "The forces are those of its calculated antiferromagnetic order at 0 K.", "The dispersion's lines are in the reciprocal axes of the conventional cell, and run from Γ up to the wave that doubles the primitive cell. A point with * is interpolated, which is least sure for the lowest branches, and can make a real mode imaginary, or an imaginary one real. At ζ = 0 the longitudinal modes have their shift for that direction. On a superlattice under 10 Å across, a low mode with * can be off by half or more, as one was in our test of HfVGe.", "The remaining notes are on the crystal's structure and ground state.", "The lowest calculated mixture of competing phases rests on the fitted energy of W, with which that metal's compounds are usually off by 0.1 eV for each of its atoms, and seldom by over 0.3. Alloys and other metal-rich compounds of W are left out in r²SCAN+U, and one of them might lower the mixture."]}, "run_times": {"this_property": ["r²SCAN+U single point, 163 runs (spin-polarised): from 14 s (22 atoms, 96 k-points) to 2.7 min (44 atoms, 48 k-points) on 16 vCPUs, summing to 3.6 h.", "PBEsol+U single point, 4 runs (22 atoms, spin-polarised): from 18 s (3×3×3 k-mesh, light settings) to 34 s (36 k-points) on 4 vCPUs (Intel Xeon), summing to 1.7 min.", "PBEsol+U single point (22 atoms, 150 k-points, spin-polarised): 44 s on 16 vCPUs (Intel Xeon).", "PBEsol+U search for the lowest filling of the orbitals, 2 runs (22 atoms, 8 k-points, spin-polarised, light settings): 13 s to 1.7 min each on 4 vCPUs (Intel Xeon).", "PBEsol+U relaxation (22 atoms, 36 k-points, spin-polarised, 8 steps): 28 s on 16 vCPUs (Intel Xeon).", "PBEsol+U single point with band energies, 2 runs (22 atoms, 150 k-points, spin-polarised): 37 s (bands at 54 k-points) and 50 s (bands at 145 k-points) on 16 vCPUs (Intel Xeon).", "PBEsol+U DFPT permittivity and Born charges with their ground state (22 atoms, 60 k-points, further k-points of its own for the field's response, spin-polarised): 87 s on 16 vCPUs (Intel Xeon).", "phonopy, phonon spectrum and thermal properties from given force constants (11 atoms): 6 s on 4 vCPUs (AMD EPYC).", "phonopy, phonon spectrum and thermal properties from given force constants (11 atoms): 43 s on 1 vCPU (Intel Xeon).", "phonopy, phonon density of states from given force constants (11 atoms): 17 s on 1 vCPU (Intel Xeon).", "phonopy, phonon dispersion from given force constants (11 atoms): 1 s on 1 vCPU (Intel Xeon).", "Together these used 59 vCPU-hours."]}}